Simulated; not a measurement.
{"formula": "SbB3O6", "space_group": "C2", "property": "Seebeck coefficient against doping and temperature", "of": {"carriers": "holes"}, "method": {"name": "Boltzmann equation at a constant relaxation time, on r²SCAN's bands with spin–orbit coupling", "program": "The DFT code and BoltzTraP2 26.3.1", "known_error": "In our only tests with gaps over 1 eV in r²SCAN, on three oxides and TiCoSb, whose gaps reach 2.2 eV, it fell short of all 14 measured coefficients, typically by a third."}, "notes": ["BoltzTraP2 interpolated the bands from 335 k-points that symmetry leaves distinct, and misses further points near the edges by about 1 meV.", "Each mass is that of one parabolic band with as many holes and the same conductivity or Seebeck coefficient.", "The values without an axis are for grains of all orientations side by side. In so low a symmetry the axes are the conductivity's principal ones, which are found anew at each doping and temperature.", "While one sign of carrier conducts, the coefficient depends on how the relaxation time changes with energy, and not on its length. The second set of values has scattering in proportion to the density of states, which in doped crystals missed measurements by more, nearly always falling short, and sometimes had the wrong sign.", "Doping only moves the Fermi level in the static crystal's bands, which is crude at 10²¹ per cm³. Phonon drag and polarons are left out, and whether the crystal can be so doped or so heated isn't calculated.", "The remaining notes are on the crystal's structure and ground state.", "The gap in r²SCAN is typically 20 to 30% too narrow, by our tests."], "caution": "Some of these results are doubtful; see the notes after them.", "values": {"net_doping_per_cm3": [1e+18, 1e+19, 1e+20, 1e+21], "seebeck_coefficient_microvolt_per_K": {"300 K": [657, 459, 264, 95], "600 K": [743, 545, 348, 162], "900 K": [790, 592, 394, 202]}, "seebeck_coefficient_with_scattering_by_density_of_states_microvolt_per_K": {"300 K": [601, 403, 212, 65], "600 K": [693, 495, 298, 119], "900 K": [749, 551, 354, 168]}, "seebeck_coefficient_by_axis_microvolt_per_K": {"best conducting": {"300 K": [665, 467, 272, 99], "600 K": [748, 549, 352, 164], "900 K": [792, 593, 395, 202]}, "second": {"300 K": [649, 451, 257, 93], "600 K": [739, 541, 344, 161], "900 K": [788, 589, 392, 200]}, "third": {"300 K": [634, 436, 240, 73], "600 K": [717, 519, 322, 144], "900 K": [787, 589, 392, 212]}}, "conductivity_over_relaxation_time_1e18_per_ohm_m_s": {"300 K": [0.0096, 0.095, 0.94, 8.2], "600 K": [0.008, 0.08, 0.8, 7.3], "900 K": [0.007, 0.07, 0.69, 6.5]}, "conductivity_over_relaxation_time_by_axis_1e18_per_ohm_m_s": {"best conducting": {"300 K": [0.017, 0.17, 1.6, 15], "600 K": [0.015, 0.15, 1.5, 14], "900 K": [0.013, 0.13, 1.3, 12]}, "second": {"300 K": [0.0098, 0.098, 0.96, 7.8], "600 K": [0.0079, 0.079, 0.78, 7.0], "900 K": [0.0067, 0.067, 0.67, 6.2]}, "third": {"300 K": [0.0023, 0.022, 0.21, 1.4], "600 K": [0.0015, 0.015, 0.15, 1.2], "900 K": [0.0012, 0.012, 0.12, 1.1]}}, "fermi_level_below_the_valence_band_top_eV": {"300 K": [-0.13, -0.07, -0.01, 0.09], "600 K": [-0.33, -0.21, -0.09, 0.06], "900 K": [-0.54, -0.36, -0.18, 0.02]}, "conductivity_mass_in_electron_masses": {"300 K": [3.0, 3.0, 3.0, 3.4], "600 K": [3.5, 3.5, 3.5, 3.9], "900 K": [4.1, 4.1, 4.1, 4.4]}, "seebeck_mass_in_electron_masses": {"300 K": [3.5, 3.5, 3.6, 3.4], "600 K": [3.5, 3.5, 3.5, 3.4], "900 K": [3.3, 3.3, 3.3, 3.2]}, "highest_power_factor_over_relaxation_time_1e10_W_per_m_K2_s": {"300 K": 8.8, "600 K": 19, "900 K": 26}, "doping_at_that_power_factor_per_cm3": {"300 K": 4e+20, "600 K": 1e+21, "900 K": 1e+21}, "seebeck_coefficient_at_that_power_factor_microvolt_per_K": {"300 K": 154, "600 K": 162, "900 K": 202}, "gap_of_these_bands_eV": 4.43}, "structure": {"cell": {"a": 7.122, "b": 5.016, "c": 6.421, "beta": 105.62}, "sites": [["Sb", "2a", 0, 0, 0], ["B", "2b", 0, 0.7339, 0.5], ["B", "4c", 0.2454, 0.5781, 0.302], ["O", "4c", 0.0932, 0.9133, 0.6876], ["O", "4c", 0.1481, 0.5671, 0.4536], ["O", "4c", 0.1984, 0.7259, 0.1166]], "relaxed_in": "r²SCAN", "starting_structure": "a calculated one, made by putting other elements into a structure from the Materials Project or the Crystallography Open Database and relaxing it with the learned potential PET-OMat"}, "ground_state": {"method": "r²SCAN", "program": "dft", "energy_above_hull_meV_per_atom": 0, "magnetic_order": "none"}, "notes_on_the_results": {"notes": ["The bands have a gap of 4.43 eV, against a gap of 4.46 eV without spin–orbit coupling.", "Within 0.3 eV of their top, the valence bands have maxima at the zone-boundary point k = (1, 0, −0.5) (one valley). Here k is in the reciprocal axes of the conventional cell. Valleys with a barrier of under 15 meV between them count as one.", "The highest power factor is sought among the dopings of 10¹⁷ to 10²¹ per cm³ that give the coefficient the carriers' own sign, and leave the Fermi level within 0.5 eV of the gap. At 600 and 900 K it is still rising at one of those limits."]}, "run_times": {"this_property": ["r²SCAN+SOC single point with band energies, 3 runs (10 atoms, 96 k-points): from 12 s (bands at 36 k-points) to 22 s (bands at 224 k-points) on 16 vCPUs (AMD EPYC), summing to 49 s.", "BoltzTraP2, band interpolation and Boltzmann transport (10 atoms, 6 bands, 335 irreducible k-points): 8 s on 4 vCPUs (Intel Xeon).", "BoltzTraP2, band interpolation and search for valleys (10 atoms, 6 bands, 335 irreducible k-points): 5 s on 4 vCPUs (Intel Xeon).", "Together these used 14 vCPU-minutes."]}}